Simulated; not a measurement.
{"formula": "CaLaAuSe3", "space_group": "Cmcm", "property": "Bader charges", "method": {"name": "r²SCAN+rVV10, with Bader's analysis of the density", "program": "our DFT code", "known_error": "In our tests on over 100 crystals, our DFT code's and VASP's mean charges of an element differed by 0.01 e in the median, and by about 0.3 e at most, in perchlorates, where our DFT code's match a calculation with all the electrons."}, "notes": ["Sites are numbered by element in the order of the structure's list, and are given only where an element's atoms differ by 0.05 e or more.", "A Bader charge is not an oxidation state: in a salt it's usually smaller, and in an alloy it also counts how the atoms share the space.", "Our own script averages the atoms' charges, and gives any maximum of the density on a bond between two like atoms of a non-metal or metalloid to those atoms.", "The values leave out spin–orbit coupling.", "The remaining notes are on the crystal's structure and ground state.", "The gap in r²SCAN+rVV10 is typically 20 to 30% too narrow, by our tests."], "structure": {"cell": {"a": 4.12, "b": 13.526, "c": 11.038}, "sites": [["Ca", "4c", 0, 0.2387, 0.25], ["La", "4a", 0, 0, 0], ["Au", "4c", 0, 0.5275, 0.25], ["Se", "4c", 0, 0.9007, 0.25], ["Se", "8f", 0, 0.3481, 0.5716]], "relaxed_in": "r²SCAN+rVV10", "starting_structure": "a calculated one from the Alexandria database"}, "values": {"mean_charges_e": {"Ca": 1.53, "La": 1.81, "Au": -0.28, "Se": -1.02}, "charges_of_unlike_sites_e": {"Se1": -0.99, "Se2": -1.04}, "mean_basin_volumes_Å3": {"Ca": 14.7, "La": 21.0, "Au": 24.0, "Se": 31.4}}, "ground_state": {"method": "r²SCAN+rVV10", "program": "our DFT code", "energy_above_hull_meV_per_atom": 129, "magnetic_order": "none"}, "run_times": {"this_property": ["Our DFT code, r²SCAN+rVV10 single point with Bader charges (12 atoms, 144 k-points): 43 s on 4 vCPUs (AMD EPYC)."]}}